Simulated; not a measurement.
{"material": "amorphous SiO₂/largely crystalline HfO₂ with an oxide layer of 75% Nd and 25% Sm", "family": "dipole layers between amorphous silica and largely crystalline hafnia", "design": {"dopant": "Sm", "codopant": "Nd", "share": 75}, "added_cations_1e14_per_cm2": {"Nd": 5.44, "Sm": 1.81}, "method": "Learned potentials made this structure. NEP89 quenched the two films, and PET-MAD relaxed them, and then, with every mass set to 25 u, melted the middle of the stack at 5000 K, held it at 3200 K for 4.5 ps, cooled it to 1400 K in 9 ps and then to 100 K, and relaxed it. r²SCAN in our DFT code at 500 eV (PAW, Γ point, dipole correction) then relaxed it for up to 12 steps, towards 0.12 eV/Å. Atoms tagged 0 stayed where the potentials put them, and those tagged 2 moved as one body. The undoped stacks' and crystalline oxides' values were calculated beforehand in our DFT code, with the same PAW files. A threshold shift is the vacuum step of a blank, which is the same stack with a layer of HfO₂, less this stack's. The learned potential is poor for open 4f shells, so it melted La in place of Nd, and only the DFT relaxation tells the two apart. There Nd is trivalent, with its 4f electrons held in the core, so their levels are left out of the gap. The learned potential is poor for open 4f shells, so it melted Y in place of Sm, and only the DFT relaxation tells the two apart. There Sm is trivalent, with its 4f electrons held in the core, so their levels are left out of the gap.", "check_against_measurements": "This method missed its check: for six elements, differences between mean shifts were 0.32 V off, where 0.25 was allowed and predicting no change gives 0.44. That supports a large change's direction, and not its size. The other quantities are unchecked. No measured shift was compared for Nd. No measured shift was compared for Sm.", "limits": "There is no silicon channel, gate metal or fixed charge, and the layer was put at the interface by hand. The potentials have no explicit long-range electrostatics. PET-MAD's energies favour large dipoles more than r²SCAN's do, so it probably exaggerates differences between layers. The slab's free faces can set its gap. The melt's height is fixed by an assumed volume for each oxide, which the added thickness mostly repeats.", "note": "This is one small glass. Its step scatters from glass to glass by 0.6 to 1.2 V, depending on the layer, so only the mean of many is a prediction. A state's shares are as our DFT code divides it among the atoms, and another division would give other shares.", "caution": "Some of these results are doubtful; see the notes after them.", "zero_of_the_shifts": "The blank only adds HfO₂ to HfO₂, which should shift nothing, yet its vacuum step lies 0.26 ± 0.05 V from that of the stack with no layer, for an unknown cause. So the zero of these shifts is unsure by about that much, and those from the blank were mostly more negative than the measured ones.", "threshold_shift_of_all_cells_V": {"mean": -0.48, "standard_error": 0.07, "cells": 128, "mean_from_the_stack_with_no_layer": -0.215}, "r2SCAN": {"vacuum_step_hafnia_less_silica_eV": -1.469, "slab_gap_eV": 4.012, "highest_filled_state_shares": {"Si": 0.0, "O": 0.94, "Hf": 0.02, "Nd": 0.02, "Sm": 0.02}, "lowest_empty_state_shares": {"Si": 0.0, "O": 0.39, "Hf": 0.61, "Nd": 0.0, "Sm": 0.0}, "threshold_shift_V": -0.933, "largest_force_left_eV_per_angstrom": 0.738, "dopants": {"Nd": {"effective_coordination_number": 5.67, "oxygen_bond_angstrom": 2.413, "share_of_its_oxygens_on_Si": 0.41, "share_of_its_oxygens_on_Hf": 0.45}, "Sm": {"effective_coordination_number": 5.26, "oxygen_bond_angstrom": 2.33, "share_of_its_oxygens_on_Si": 0.56, "share_of_its_oxygens_on_Hf": 0.22}}, "Si_O_Si_bridges": 40, "oxygens_on_one_Si": 16, "O_O_bonds": 0}, "structure_from_the_learned_potentials": {"cell_angstrom": [10.5, 10.5, 29.0], "elements": "Si O O O O O Si Si Si O O Si O O O O Si O Si O O Si Si O O O Si O O Si O O Si Si O Si O Si O O Si Si Si O O O O O Si O O O O O O O O O Si O O O Si O Si O Si O O O Si O Hf Hf Hf O O O O O O O O O O O O Hf Hf Hf O O Hf Hf Hf O Hf Hf O Hf Hf O O O O O Hf O O O Hf Hf O Hf O O O Hf O Hf O O O O O O O O Hf O O O O O O Hf Hf Hf O Hf O O O O O O O O Nd O Nd O Nd Nd Sm O O Sm Nd O Nd O O O", "tags": "11100010111010010101100000010100011110001100100101010010101101101001010122221122211221111112112221212121112211112111221221111222221221212221112211111111111111111111", "positions_angstrom": [[7.656, 5.673, 10.876], [8.727, 5.203, 9.696], [7.222, 1.673, 9.598], [1.648, 9.165, 5.404], [3.771, 7.743, 5.026], [7.476, 1.032, 5.667], [0.396, 10.4, 15.696], [8.667, 5.42, 8.08], [5.332, 8.05, 16.464], [10.389, 7.243, 13.473], [5.542, 2.969, 11.242], [5.131, 8.196, 5.813], [9.523, 9.92, 14.917], [7.151, 5.95, 7.96], [3.136, 3.356, 6.969], [7.768, 7.204, 14.556], [9.757, 3.975, 6.058], [8.046, 7.487, 18.464], [4.71, 3.02, 6.941], [1.434, 8.809, 10.574], [1.91, 4.336, 9.114], [0.182, 9.459, 6.02], [2.316, 7.725, 5.722], [6.136, 0.165, 7.689], [9.752, 8.157, 5.683], [8.655, 4.036, 7.246], [6.038, 0.501, 6.13], [1.449, 6.18, 10.944], [9.465, 2.635, 5.252], [2.024, 4.665, 10.682], [4.958, 1.707, 6.003], [1.26, 6.576, 5.303], [10.224, 6.617, 5.868], [2.409, 7.576, 10.991], [3.531, 0.759, 16.629], [5.663, 2.161, 9.865], [9.262, 6.127, 16.468], [5.891, 5.716, 6.971], [1.317, 1.88, 8.271], [0.708, 3.971, 6.775], [6.557, 0.197, 9.222], [5.05, 4.499, 11.681], [0.189, 0.71, 8.43], [9.818, 6.382, 7.439], [7.424, 9.475, 9.764], [0.458, 9.828, 7.596], [9.933, 0.17, 5.304], [6.048, 5.432, 10.772], [9.016, 1.282, 6.02], [1.657, 9.496, 15.183], [6.062, 6.858, 5.797], [10.448, 0.414, 9.967], [9.345, 1.273, 7.641], [4.539, 5.926, 7.863], [3.488, 7.482, 9.73], [2.402, 7.455, 7.332], [7.895, 7.259, 10.979], [9.585, 5.311, 5.13], [0.429, 9.917, 11.158], [1.118, 3.713, 11.597], [4.741, 8.423, 7.384], [7.316, 9.286, 12.568], [7.776, 6.118, 15.739], [5.104, 2.772, 8.486], [7.926, 8.848, 11.157], [5.697, 9.625, 5.307], [1.774, 3.389, 7.84], [8.15, 4.897, 12.185], [5.662, 4.224, 6.372], [4.166, 7.942, 15.376], [3.788, 7.325, 8.139], [5.155, 0.589, 10.026], [4.478, 4.587, 23.534], [7.978, 9.84, 23.552], [6.228, 1.923, 22.437], [7.978, 0.808, 22.16], [9.526, 3.12, 13.715], [4.749, 7.864, 18.037], [6.23, 8.546, 23.922], [4.479, 3.334, 21.949], [7.982, 8.589, 21.967], [7.833, 4.952, 18.307], [4.792, 0.083, 19.121], [6.226, 5.735, 23.967], [6.225, 0.489, 23.973], [3.568, 4.677, 11.116], [6.258, 2.319, 20.187], [2.522, 5.886, 18.26], [1.006, 8.535, 19.844], [6.302, 6.248, 18.769], [7.818, 10.373, 18.762], [4.478, 0.807, 22.152], [8.916, 8.533, 13.728], [0.914, 3.461, 19.815], [4.478, 9.842, 23.549], [0.978, 0.808, 22.153], [0.978, 4.589, 23.54], [7.929, 3.499, 19.798], [4.48, 8.587, 21.966], [4.324, 8.832, 19.804], [7.976, 4.587, 23.538], [2.578, 4.622, 19.874], [2.728, 0.492, 23.97], [0.56, 1.505, 15.404], [8.44, 2.368, 17.987], [0.939, 7.28, 18.267], [2.73, 7.177, 22.446], [9.724, 3.295, 23.913], [9.67, 2.13, 20.326], [9.976, 9.866, 19.999], [4.539, 3.695, 19.862], [9.632, 6.096, 18.545], [9.731, 8.548, 23.923], [8.166, 8.812, 19.892], [2.88, 5.563, 16.38], [4.533, 5.326, 18.529], [7.979, 6.063, 22.154], [9.727, 1.926, 22.441], [6.366, 6.66, 16.56], [9.73, 7.178, 22.448], [2.73, 5.736, 23.967], [2.784, 7.412, 20.234], [0.753, 4.711, 18.035], [9.748, 7.356, 20.313], [2.816, 2.164, 20.323], [2.729, 3.296, 23.905], [0.973, 3.335, 21.956], [9.729, 0.491, 23.974], [2.728, 1.924, 22.436], [7.978, 3.336, 21.952], [9.71, 4.657, 20.02], [9.728, 5.736, 23.968], [0.98, 6.06, 22.153], [0.072, 10.204, 17.28], [0.978, 8.586, 21.966], [9.67, 0.873, 18.636], [0.978, 9.842, 23.548], [6.229, 7.178, 22.446], [6.227, 3.294, 23.906], [2.98, 1.112, 18.5], [6.186, 7.778, 20.257], [1.058, 4.675, 14.436], [4.479, 6.06, 22.149], [2.728, 8.548, 23.92], [5.205, 4.474, 13.273], [2.435, 9.825, 19.374], [4.332, 2.684, 18.127], [6.292, 4.853, 20.252], [6.218, 1.086, 17.459], [9.515, 9.146, 11.554], [7.231, 3.034, 13.583], [5.978, 9.507, 16.276], [2.054, 7.088, 14.647], [4.034, 3.539, 15.387], [10.272, 5.146, 12.731], [2.955, 7.668, 12.485], [5.868, 2.098, 15.263], [1.107, 2.17, 13.305], [3.918, 10.373, 14.674], [3.148, 2.047, 14.006], [10.061, 3.689, 15.994], [0.968, 0.244, 12.389], [7.636, 4.571, 15.296], [1.023, 1.974, 18.407]]}, "structure_after_r2SCAN": {"cell_angstrom": [10.5, 10.5, 29.0], "elements": "Si O O O O O Si Si Si O O Si O O O O Si O Si O O Si Si O O O Si O O Si O O Si Si O Si O Si O O Si Si Si O O O O O Si O O O O O O O O O Si O O O Si O Si O Si O O O Si O Hf Hf Hf O O O O O O O O O O O O Hf Hf Hf O O Hf Hf Hf O Hf Hf O Hf Hf O O O O O Hf O O O Hf Hf O Hf O O O Hf O Hf O O O O O O O O Hf O O O O O O Hf Hf Hf O Hf O O O O O O O O Nd O Nd O Nd Nd Sm O O Sm Nd O Nd O O O", "tags": "11100010111010010101100000010100011110001100100101010010101101101001010122221122211221111112112221212121112211112111221221111222221221212221112211111111111111111111", "positions_angstrom": [[7.702, 5.735, 10.88], [8.795, 5.356, 9.7], [7.202, 1.687, 9.592], [1.648, 9.165, 5.404], [3.771, 7.743, 5.026], [7.476, 1.032, 5.667], [0.992, 10.54, 15.854], [8.667, 5.42, 8.08], [5.916, 8.583, 16.196], [11.091, 7.677, 13.365], [5.404, 2.84, 11.274], [5.131, 8.196, 5.813], [10.113, 9.822, 15.303], [7.151, 5.95, 7.96], [3.136, 3.356, 6.969], [8.491, 7.321, 14.052], [9.757, 3.975, 6.058], [8.698, 8.03, 18.169], [4.71, 3.02, 6.941], [1.764, 8.977, 10.72], [1.9, 4.362, 9.106], [0.182, 9.459, 6.02], [2.316, 7.725, 5.722], [6.136, 0.165, 7.689], [9.752, 8.157, 5.683], [8.655, 4.036, 7.246], [6.038, 0.501, 6.13], [1.603, 6.284, 10.957], [9.465, 2.635, 5.252], [2.092, 4.725, 10.661], [4.958, 1.707, 6.003], [1.26, 6.576, 5.303], [10.224, 6.617, 5.868], [2.634, 7.626, 11.023], [3.755, 1.474, 16.358], [5.631, 2.115, 9.866], [9.861, 6.578, 16.176], [5.891, 5.716, 6.971], [1.317, 1.88, 8.271], [0.708, 3.971, 6.775], [6.59, 0.188, 9.218], [5.098, 4.426, 11.631], [0.189, 0.71, 8.43], [9.818, 6.382, 7.439], [7.521, 9.515, 9.743], [0.458, 9.828, 7.596], [9.933, 0.17, 5.304], [6.191, 5.169, 10.679], [9.016, 1.282, 6.02], [2.259, 9.85, 15.084], [6.062, 6.858, 5.797], [10.53, 0.391, 9.98], [9.345, 1.273, 7.641], [4.539, 5.926, 7.863], [3.603, 7.518, 9.714], [2.402, 7.455, 7.332], [7.475, 7.33, 11.01], [9.585, 5.311, 5.13], [0.394, 9.733, 11.056], [1.188, 3.817, 11.621], [4.741, 8.423, 7.384], [7.929, 9.634, 12.512], [8.368, 6.552, 15.469], [5.104, 2.772, 8.486], [8.054, 8.825, 11.117], [5.697, 9.625, 5.307], [1.774, 3.389, 7.84], [8.347, 5.127, 12.214], [5.662, 4.224, 6.372], [4.743, 8.434, 15.117], [3.788, 7.325, 8.139], [5.166, 0.529, 10.007], [5.122, 5.201, 23.222], [8.622, 10.453, 23.24], [6.872, 2.536, 22.125], [8.622, 1.421, 21.848], [9.811, 3.34, 13.83], [5.33, 8.365, 17.752], [6.874, 9.159, 23.61], [5.123, 3.948, 21.637], [8.626, 9.202, 21.655], [8.479, 5.503, 18.031], [5.42, 0.581, 18.708], [6.87, 6.348, 23.655], [6.869, 1.102, 23.661], [3.643, 4.725, 11.049], [6.899, 2.875, 19.867], [3.196, 6.431, 17.97], [1.588, 9.23, 19.38], [6.954, 6.802, 18.488], [8.503, 10.892, 18.371], [5.122, 1.42, 21.84], [9.627, 8.949, 13.62], [1.549, 4.063, 19.518], [5.121, 10.455, 23.237], [1.622, 1.422, 21.841], [1.622, 5.202, 23.228], [8.564, 4.083, 19.51], [5.124, 9.2, 21.654], [4.936, 9.371, 19.528], [8.62, 5.2, 23.226], [3.223, 5.215, 19.581], [3.372, 1.105, 23.658], [0.772, 1.652, 15.561], [9.041, 2.9, 17.707], [1.612, 7.799, 17.909], [3.374, 7.791, 22.134], [10.368, 3.909, 23.601], [10.284, 2.72, 20.011], [10.528, 10.51, 19.869], [5.183, 4.266, 19.556], [10.298, 6.661, 18.243], [10.375, 9.161, 23.611], [8.792, 9.374, 19.58], [3.536, 5.917, 16.126], [5.205, 5.861, 18.243], [8.622, 6.676, 21.842], [10.371, 2.539, 22.129], [7.046, 7.299, 16.251], [10.373, 7.792, 22.136], [3.374, 6.349, 23.655], [3.379, 8.012, 19.876], [1.371, 5.237, 17.754], [10.427, 7.978, 19.965], [3.458, 2.799, 20.03], [3.373, 3.909, 23.593], [1.617, 3.949, 21.644], [10.373, 1.104, 23.662], [3.372, 2.538, 22.124], [8.621, 3.949, 21.64], [10.343, 5.256, 19.748], [10.372, 6.349, 23.656], [1.624, 6.674, 21.841], [1.029, 10.388, 17.516], [1.622, 9.199, 21.654], [10.322, 1.42, 18.413], [1.622, 10.456, 23.236], [6.873, 7.791, 22.134], [6.871, 3.907, 23.594], [3.601, 1.665, 18.3], [6.828, 8.351, 19.953], [1.487, 4.973, 14.447], [5.123, 6.674, 21.837], [3.372, 9.161, 23.608], [5.319, 4.569, 13.213], [3.135, 10.483, 19.373], [4.979, 3.191, 17.855], [6.944, 5.428, 19.981], [6.838, 1.646, 17.266], [9.715, 8.593, 11.055], [7.509, 3.525, 13.67], [6.458, 10.09, 16.028], [2.632, 7.414, 14.507], [4.078, 3.667, 15.215], [10.553, 5.511, 12.814], [3.404, 7.661, 12.405], [6.085, 2.352, 15.074], [1.133, 2.092, 13.238], [4.494, 10.828, 14.616], [3.276, 2.138, 13.696], [10.453, 4.057, 15.966], [0.291, -0.014, 12.512], [8.088, 4.941, 15.33], [1.624, 2.534, 18.16]]}, "notes_on_the_results": {"known_limit": "Where our DFT code holds a lanthanide's 4f shell in the core, it uses pslibrary's PAW files with an added f projector. That projector was set by agreement with VASP, so a repeat in VASP isn't wholly independent. "}, "run_times": ["melt and quench of 2 cells with the learned potential PET-MAD, 64 runs (164 atoms): 2,916 to 4,838 s each on 4 vCPUs (AMD EPYC, Intel Xeon).", "r²SCAN relaxation in our DFT code, 128 runs (164 atoms): 154 to 1,115 s each on 16 vCPUs (AMD EPYC, Intel Xeon).", "HSE06 single point in our DFT code, 4 runs (164 atoms): 474 to 1,267 s each on 16 vCPUs (AMD EPYC, Intel Xeon)."]}